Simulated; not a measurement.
{"reaction": "NbF4(SH) → NbF4 + SH", "what": "Loss of SH from tetrafluoro(sulfanyl)niobium as a radical, in the gas", "ligands": {"SH": "sulfanyl"}, "about": "Each species is calculated as one uncharged molecule in vacuum, in its lowest form found, whatever its form in a real solid, liquid or vapour. Molecules are chosen to fill series, and some have never been made.", "series": ["Loss of X from NbF4X as a radical, in the gas"], "method": {"program": "The DFT code, in Gaussian basis sets, with all electrons and scalar relativity (X2C).", "structures": "Shapes, conformers and spins were searched with the learned potential OrbMol-v2. The lowest few of each spin were then relaxed in PBE0-D3(BJ), which also gave the harmonic vibrations. That used x2c-TZVPPall on C and H, and the energies' basis on other atoms.", "energies": "Single points on those structures, each with a search for lower electronic states, in x2c-TZVPPall (quadruple zeta from K on) with added diffuse functions, and with no counterpoise correction. Open shells are unrestricted, and so is a singlet where that lowers it. Each species has the spin that is lowest in ωB97M-V, which is the main method. ωB97M(2) is a double hybrid. Its second-order term can fail badly for a partly filled d shell, above all in the first row.", "CCSD(T)": "On restricted Hartree–Fock orbitals, in x2c-TZVPPall, plus MP2's change on going to x2c-QZVPPall with added diffuse functions. Hf to Hg instead have cc-pwCVTZ-PP and cc-pwCVQZ-PP, with core potentials. The valence is correlated, with any shells just under it, and the rest is frozen. It isn't extrapolated to a complete basis.", "thermal_terms": "An ideal gas at 1 bar, of rigid rotors with PBE0-D3(BJ)'s unscaled harmonic vibrations. The entropy of modes under about 100 cm⁻¹ is damped by Grimme's formula. Only one conformer counts, so entropies and free energies of floppy molecules are rough. All the methods share these terms, and the spin–orbit shift.", "charges_and_bond_orders": "Intrinsic charges and spin populations come from the DFT code's own form of intrinsic atomic orbitals, and bond orders are Wiberg–Mayer indices in similar orbitals.", "spin_orbit_coupling": "Its shift is that of self-consistent two-component PBE0, in a triple-zeta basis with spin–orbit core potentials on heavy atoms. A light degenerate radical has its first-order lowering instead, and a free F, Cl or Br atom has its hydride's shift plus that lowering (an atom's from the DFT code's built-in PBE atom)."}, "check_against_measurements": "This reaction counts as unchecked, as the check had too few cases like it. On 30 measured transition metals' bond enthalpies (nearly all to F, Cl or methyl, and none of them to Zr or Hf), ωB97M-V is off by a mean of 18 kJ/mol (4.8%), and passes the marks that were set beforehand.", "check_of_the_search": "Of 139 random reactions that were searched again, with 2.5 times the effort and other random starts, 0 of 263 species and 2 of 32 saddles came out over 4 kJ/mol lower. The largest fall in a barrier was 41 kJ/mol (13%). The reaction enthalpies moved by a mean of 0.1 kJ/mol (0.04%). That leaves out 1 whose repeat hadn't ended.", "products_less_reactants": {"enthalpy_at_298_K_kJ_per_mol": {"ωB97M-V": 262.7, "PBE0-D3(BJ)": 269.5, "r²SCAN-D4": 288.2, "ωB97M(2)": 273.9, "CCSD(T)": 268.3}, "agreement": "The 5 values agree on its sign. They span 26 kJ/mol, or 10% of ωB97M-V's.", "its_parts_kJ_per_mol": {"ωB97M-V electronic energy": 272.2, "spin–orbit shift": -2.4, "PBE0-D3(BJ) zero-point energy": -11.6, "heating to 298 K": 4.5}, "PBE0-D3(BJ)_entropy_at_298_K_J_per_mol_K": 155, "ωB97M-V_Gibbs_energy_at_1_bar_kJ_per_mol": {"298 K": 217, "500 K": 185, "700 K": 154}, "D3(BJ)_dispersion's_part_of_PBE0's_value_kJ_per_mol": 7.5}, "the_broken_bond_in_PBE0-D3(BJ)": {"ligand": "SH", "distances_Å": {"Nb–S": 2.364}, "bond_order": 1.11, "relaxed_force_constant_N_per_m": 225, "ligand's_intrinsic_charge_e": -0.19, "ligand's_Bader_charge_e": -0.36, "electronic_energy_to_part_the_unrelaxed_fragments_kJ_per_mol": 327, "their_relaxation_afterwards_kJ_per_mol": {"the rest": -49, "the ligand": 0}}, "ceilings_on_the_rate": {"method": "A rough ceiling, as no path was searched: the equilibrium constant, times the rate at which the two products would rejoin if every collision of hard spheres 5 Å across did so, and at most kT/h. A barrier to rejoining, a change of spin or the need to line up makes the real rate lower, perhaps by powers of ten. It's the forward rate alone, in the high-pressure limit, so a small molecule at a reactor's pressure can be far slower, and a surface far faster. The rates aren't checked against measurements, and an error of 10 kJ/mol changes one 8-fold at 300 °C. The methods share their entropies, whose error can be tenfold too, and isn't in the spread.", "200 °C": {"log10_of_the_rate_per_s": {"ωB97M-V": -11.0, "PBE0-D3(BJ)": -11.8, "r²SCAN-D4": -13.8, "ωB97M(2)": -12.2, "CCSD(T)": -11.6}, "spread_across_methods_in_powers_of_ten": 2.8, "in_ωB97M-V": {"set_by": "the products' parting", "ΔH_kJ_per_mol": 262, "log10_of_the_prefactor_of_exp(−ΔH/RT)_per_s": 17.9}}, "300 °C": {"log10_of_the_rate_per_s": {"ωB97M-V": -6.0, "PBE0-D3(BJ)": -6.6, "r²SCAN-D4": -8.3, "ωB97M(2)": -7.0, "CCSD(T)": -6.5}, "spread_across_methods_in_powers_of_ten": 2.3, "in_ωB97M-V": {"set_by": "the products' parting", "ΔH_kJ_per_mol": 262, "log10_of_the_prefactor_of_exp(−ΔH/RT)_per_s": 17.9}}, "400 °C": {"log10_of_the_rate_per_s": {"ωB97M-V": -2.5, "PBE0-D3(BJ)": -3.0, "r²SCAN-D4": -4.4, "ωB97M(2)": -3.3, "CCSD(T)": -2.9}, "spread_across_methods_in_powers_of_ten": 2.0, "in_ωB97M-V": {"set_by": "the products' parting", "ΔH_kJ_per_mol": 261, "log10_of_the_prefactor_of_exp(−ΔH/RT)_per_s": 17.8}}}, "species": [{"species": "NbF4(SH)", "name": "tetrafluoro(sulfanyl)niobium", "formula": "HF4NbS", "spin": "singlet", "starts_relaxed": {"by the learned potential": 24, "by DFT, until clearly higher": 3}, "in_PBE0-D3(BJ)": {"bonds_to_the_centre": [{"ligand": "F", "count": 2, "distances_Å": {"Nb–F": 1.86}, "bond_order": 0.83, "relaxed_force_constant_N_per_m": 429, "ligand's_intrinsic_charge_e": -0.45}, {"ligand": "F", "count": 2, "distances_Å": {"Nb–F": 1.837}, "bond_order": 0.85, "relaxed_force_constant_N_per_m": 458, "ligand's_intrinsic_charge_e": -0.43}, {"ligand": "SH", "count": 1, "distances_Å": {"Nb–S": 2.364}, "bond_order": 1.11, "relaxed_force_constant_N_per_m": 225, "ligand's_intrinsic_charge_e": -0.19}], "angles_degrees": {"F–Nb–F": [92, 93, 122, 170], "F–Nb–S": [82, 87, 119]}, "centre's_charge_e": {"intrinsic": 1.97, "Bader": 2.89}, "dipole_moment_D": 0.88, "highest_filled_level_eV": -8.63, "orbital_gap_eV": 5.13, "zero_point_energy_kJ_per_mol": 49.3, "entropy_at_298_K_J_per_mol_K": 377, "strongest_harmonic_infrared_bands_[cm⁻¹,km/mol]": [[405, 46], [647, 59], [670, 142], [714, 277], [731, 198]], "atoms_Å": "Nb 0.000 0.000 0.000; F -1.547 0.795 -0.659; F 0.129 1.201 1.384; F -0.825 -1.627 0.215; F 1.683 -0.717 0.362; S 0.836 0.598 -2.128; H 2.067 0.099 -1.925"}}, {"species": "NbF4", "name": "niobium tetrafluoride", "formula": "F4Nb", "spin": "doublet", "⟨S²⟩_in_ωB97M-V": 0.751, "starts_relaxed": {"by the learned potential": 16, "by DFT, until clearly higher": 6}, "in_PBE0-D3(BJ)": {"bonds_to_the_centre": [{"ligand": "F", "count": 4, "distances_Å": {"Nb–F": 1.856}, "bond_order": 0.85, "relaxed_force_constant_N_per_m": 442, "ligand's_intrinsic_charge_e": -0.47}], "angles_degrees": {"F–Nb–F": [100, 130]}, "centre's_charge_e": {"intrinsic": 1.89, "Bader": 2.62}, "centre's_intrinsic_spin_population": 0.93, "dipole_moment_D": 0.0, "highest_filled_level_eV": -6.53, "orbital_gap_eV": 3.97, "zero_point_energy_kJ_per_mol": 21.6, "entropy_at_298_K_J_per_mol_K": 336, "strongest_harmonic_infrared_bands_[cm⁻¹,km/mol]": [[164, 59], [657, 118], [711, 485]], "atoms_Å": "Nb 0.000 0.000 0.000; F 0.040 1.350 -1.274; F -0.853 -0.076 1.647; F 1.773 0.017 0.551; F -0.960 -1.292 -0.924"}}, {"species": "SH", "name": "sulfanyl radical", "formula": "HS", "smiles": "[SH]", "spin": "doublet", "⟨S²⟩_in_ωB97M-V": 0.753}], "run_times": ["search over shapes, conformers and spins, with the learned potential OrbMol-v2, 3 runs (2 to 7 atoms): 11 to 54 s each on 4 vCPUs (AMD EPYC).", "PBE0-D3(BJ) relaxations and vibrations, in the DFT code, 3 runs (2 to 7 atoms): 5 to 573 s each on 4 vCPUs (AMD EPYC).", "single points in four functionals, with PBE0's charges and bond orders, in the DFT code, 3 runs (2 to 7 atoms): 8 to 102 s each on 4 vCPUs (AMD EPYC).", "PBE0 single points without and with spin–orbit coupling, in the DFT code, 3 runs (2 to 7 atoms): 4 to 21 s each on 4 vCPUs (AMD EPYC).", "CCSD(T) in a triple-zeta basis, and MP2 in a quadruple-zeta one, in the DFT code (7 atoms): 59 s on 16 vCPUs (AMD EPYC).", "CCSD(T) in a triple-zeta basis, and MP2 in a quadruple-zeta one, in the DFT code (5 atoms): 115 s on 8 vCPUs (AMD EPYC).", "CCSD(T) in a triple-zeta basis, and MP2 in a quadruple-zeta one, in the DFT code (2 atoms): 4 s on 4 vCPUs (AMD EPYC).", "PBE0-D3(BJ) single points of the two unrelaxed fragments, in the DFT code (5 atoms): 12 s on 4 vCPUs (AMD EPYC)."]}